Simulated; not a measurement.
{"series": "Reduction of M(III) with 1 × ethanolamine, at a net charge of +3, to M(II), with no proton", "what_changes": "the element M", "about": "These values are gathered from the members' own records, and the series may have further members that aren't given here. A pair of members is compared in the methods that have both. The methods disagree on it if two put it in opposite orders, each by more than any stated margin, and it's otherwise too close to tell if one is within that margin. Signs are counted likewise. A percentage is null where the mean size is within the margin. Agreement between methods doesn't show that they're right.", "quantities": [{"quantity": "standard potential against the hydrogen electrode, in V, with 12 outer waters", "methods_and_checks": ["Single points in def2-TZVPD and SMD water, with any CCSD(T) in a local approximation (DLPNO) and near its basis limit, on B3LYP-D4's structures and vibrations of the lowest forms that a learned potential proposed, at 25 °C. Any CCSD(T) has ωB97M-V's outer waters. All methods share their arrangements, which scatter by about 6 kJ/mol a solute, so small differences between members may be chance. Against 76 potentials that were measured, or follow from measured constants, ωB97M-V's values with 12 outer waters were 0.20 V off on average (34% of their mean size), with a mean error of +0.12. The other methods' average misses were: PBE0-D3(BJ) 0.19, r²SCAN-D4 0.31, CCSD(T) 0.08 (on 12). Between like-charged cases that differ only in the ion or the ligand, the 104 changes were off by 35% of their measured mean size, and 96% of the 83 of 0.2 V or more had the right sign. Within one oxidation state, the 46 changes were off by 14% of their measured mean size, and 100% of the 35 of 0.2 V or more had the right sign. The check of ωB97M-V, whose marks were 0.3 V, 50% and 85%, was passed."], "members": [{"member": "Fe", "note": "[Fe(C₂H₇NO)(H₂O)₅]³⁺ + e⁻ ⇌ [Fe(C₂H₇NO)(H₂O)₄]²⁺ + H₂O.", "ωB97M-V": 1.03, "PBE0-D3(BJ)": 0.94, "r²SCAN-D4": 0.31}, {"member": "Co", "note": "[Co(C₂H₇NO)(H₂O)₄]³⁺ + e⁻ ⇌ [Co(C₂H₇NO)(H₂O)₄]²⁺.", "ωB97M-V": 1.43, "PBE0-D3(BJ)": 1.62, "r²SCAN-D4": 0.68}, {"member": "Ru", "note": "[Ru(C₂H₇NO)(H₂O)₄]³⁺ + e⁻ ⇌ [Ru(C₂H₇NO)(H₂O)₄]²⁺.", "ωB97M-V": 0.2, "PBE0-D3(BJ)": 0.06, "r²SCAN-D4": -0.29}], "agreement": {"margin": 0.05, "all methods": {"on_each_member's_sign": {"agree": 2, "disagree": 1}, "on_each_pair's_order": {"agree": 3, "disagree": 0}}, "PBE0-D3(BJ) against ωB97M-V": {"on_each_member's_sign": {"agree": 3, "disagree": 0}, "on_each_pair's_order": {"agree": 3, "disagree": 0}, "mean_difference": -0.0133, "mean_absolute_difference_as_percent_of_the_mean_size": 15.8, "mean_absolute_difference_in_changes_between_members_as_percent_of_their_mean_size": 26.8}, "r²SCAN-D4 against ωB97M-V": {"on_each_member's_sign": {"agree": 2, "disagree": 1}, "on_each_pair's_order": {"agree": 3, "disagree": 0}, "mean_difference": -0.653, "mean_absolute_difference_as_percent_of_the_mean_size": 73.7, "mean_absolute_difference_in_changes_between_members_as_percent_of_their_mean_size": 21.1}}}, {"quantity": "standard potential against the hydrogen electrode, in V, with no outer waters", "methods_and_checks": ["Single points in def2-TZVPD and SMD water, with any CCSD(T) in a local approximation (DLPNO) and near its basis limit, on B3LYP-D4's structures and vibrations of the lowest forms that a learned potential proposed, at 25 °C. Each species' form was chosen by ωB97M-V, allowing for outer waters, and so needn't be its lowest without them, or in another method. Against 76 potentials that were measured, or follow from measured constants, ωB97M-V's values with no outer waters were 0.47 V off on average (83% of their mean size), with a mean error of +0.43. The other methods' average misses were: PBE0-D3(BJ) 0.36, r²SCAN-D4 0.27, LC-ωPBE-D3(BJ) 0.44, CCSD(T) 0.29 (on 12). Between like-charged cases that differ only in the ion or the ligand, the 104 changes were off by 29% of their measured mean size, and 99% of the 83 of 0.2 V or more had the right sign. Within one oxidation state, the 46 changes were off by 18% of their measured mean size, and 100% of the 35 of 0.2 V or more had the right sign. The check of ωB97M-V, whose marks were 0.3 V, 50% and 85%, was missed."], "members": [{"member": "Fe", "note": "[Fe(C₂H₇NO)(H₂O)₅]³⁺ + e⁻ ⇌ [Fe(C₂H₇NO)(H₂O)₄]²⁺ + H₂O.", "ωB97M-V": 1.55, "PBE0-D3(BJ)": 1.18, "r²SCAN-D4": 0.57, "LC-ωPBE-D3(BJ)": 1.51}, {"member": "Co", "note": "[Co(C₂H₇NO)(H₂O)₄]³⁺ + e⁻ ⇌ [Co(C₂H₇NO)(H₂O)₄]²⁺.", "ωB97M-V": 2.35, "PBE0-D3(BJ)": 2.35, "r²SCAN-D4": 1.49, "LC-ωPBE-D3(BJ)": 2.16}, {"member": "Ru", "note": "[Ru(C₂H₇NO)(H₂O)₄]³⁺ + e⁻ ⇌ [Ru(C₂H₇NO)(H₂O)₄]²⁺.", "ωB97M-V": 0.93, "PBE0-D3(BJ)": 0.59, "r²SCAN-D4": 0.31, "LC-ωPBE-D3(BJ)": 0.61}], "agreement": {"margin": 0.05, "all methods": {"on_each_member's_sign": {"agree": 3, "disagree": 0}, "on_each_pair's_order": {"agree": 3, "disagree": 0}}, "PBE0-D3(BJ) against ωB97M-V": {"on_each_member's_sign": {"agree": 3, "disagree": 0}, "on_each_pair's_order": {"agree": 3, "disagree": 0}, "mean_difference": -0.237, "mean_absolute_difference_as_percent_of_the_mean_size": 14.7, "mean_absolute_difference_in_changes_between_members_as_percent_of_their_mean_size": 26.1}, "r²SCAN-D4 against ωB97M-V": {"on_each_member's_sign": {"agree": 3, "disagree": 0}, "on_each_pair's_order": {"agree": 3, "disagree": 0}, "mean_difference": -0.82, "mean_absolute_difference_as_percent_of_the_mean_size": 50.9, "mean_absolute_difference_in_changes_between_members_as_percent_of_their_mean_size": 25.4}, "LC-ωPBE-D3(BJ) against ωB97M-V": {"on_each_member's_sign": {"agree": 3, "disagree": 0}, "on_each_pair's_order": {"agree": 3, "disagree": 0}, "mean_difference": -0.183, "mean_absolute_difference_as_percent_of_the_mean_size": 11.4, "mean_absolute_difference_in_changes_between_members_as_percent_of_their_mean_size": 19.7}}}]}